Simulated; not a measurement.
{"formula": "AgGaSe2", "space_group": "I-42d", "property": "point defect", "of": {"defect": "Co on Ga's site"}, "method": {"name": "DD-RSH-CAM supercell at one k-point, with the atoms held where r²SCAN+rVV10 left them after a search in PBEsol, and corrected for its size", "program": "VASP 6.6.1, with our DFT code for the band gap and the permittivities, and pydefect 0.10.1 for the correction", "known_error": "Only four levels of V to Ni in semiconductors were checked, which were 0.5 eV from measured ones on average and up to 1.2."}, "notes": ["Charges from +2 to −2 were calculated, in a supercell of 48 atoms whose images lie 10.9 Å apart. There, at one mean-value k-point, away from Γ, VASP relaxed 25 defect structures with PBEsol, and then, with r²SCAN+rVV10, the best at each charge that the defect held. A relaxation stops, often at its first step in the second functional, once it is predicted to gain under 4 meV more in the first or 8 meV in the second, and that gain is counted. One that runs out of steps may have up to 50 meV left. The size correction (after Kumagai and Oba) uses a static permittivity of 10.4.", "VASP then ran DD-RSH-CAM on four of the defect's structures and on the perfect cell, with the atoms held. Those are the states that were stable in r²SCAN or might become so, with any other spin that lay lowest in PBEsol but that neither of the two could hold, and the hybrid hasn't tested any other charge. The valence-band top is the perfect cell's highest level, moved by r²SCAN's step from its k-point to the true top, and the gap of 1.9 eV is DD-RSH-CAM's by our DFT code. DD-RSH-CAM's share of exact exchange falls from 100% at short range to 13% at long range, which is the inverse of the crystal's electronic permittivity, and is half way between at 0.4 Å.", "An electron that might trap itself beside it wasn't sought.", "The remaining notes are on the crystal's structure and ground state.", "r²SCAN+rVV10 puts Cu's and Ag's filled d levels too high, so such a compound's gap is typically 0.6 to 1.1 eV too narrow, and can close."], "caution": "Some of these results are doubtful; see the notes after them.", "structure": {"cell": {"a": 5.989, "c": 10.916}, "sites": [["Ag", "4a", 0, 0, 0], ["Ga", "4b", 0, 0, 0.5], ["Se", "8d", 0.2813, 0.25, 0.125]], "relaxed_in": "r²SCAN+rVV10", "starting_structure": "a calculated one from the Open Quantum Materials Database"}, "values": {"stable_charges": null, "transition_levels": null}, "ground_state": {"method": "r²SCAN+rVV10", "program": "our DFT code", "energy_above_hull_meV_per_atom": 0, "magnetic_order": "none"}, "notes_on_the_results": {"notes": ["Its levels in DD-RSH-CAM aren't settled, since at a charge of +1 a carrier has a wide orbital, which in so small a cell gains up to 0.2 eV too much by exchange with itself.", "Counting from the valence-band top, the study from r²SCAN+rVV10's energies, in HSE06's gap of 1.4 eV, has (0/−1) at 0.50 eV. That puts (0/−1) 0.94 eV below HSE06's conduction-band bottom.", "These further numbers aren't settled. By DD-RSH-CAM's own states, at +2, +1, 0 and −1, (+1/−1) lies 0.09 eV above the valence-band top. The energy of so spread a hole depends on the cell. At its one k-point, the perfect crystal's highest filled level lies 0.24 eV below the valence-band top, and the hole gains up to 0.22 eV by exchange with itself.", "The remaining notes are on the crystal's structure and ground state.", "The crystal's relaxation began in space group Cc with 8 atoms in the primitive cell, and ended within 0.03 Å of the higher symmetry of space group I-42d.", "An estimate puts this formula's other structure higher. It rests on a stored DFT result in our DFT code's r²SCAN+rVV10."]}, "run_times": {"this_property": ["Our DFT code, r²SCAN DFPT permittivity and Born charges with their ground state (8 atoms, 120 k-points, further k-points of its own for the field's response): 81 s on 16 vCPUs (AMD EPYC).", "Our DFT code, RPA@r²SCAN dielectric matrix at one q-point with its ground state (8 atoms, 4 k-points, 817 empty bands, 150 eV screening cutoff): 30 s on 16 vCPUs (AMD EPYC).", "Our DFT code, DD-RSH-CAM single point (8 atoms, 75 k-points): 95 s on 16 vCPUs (AMD EPYC).", "Our DFT code, DD-RSH-CAM's screened stand-in single point with band energies (8 atoms, 75 k-points, bands at 3 k-points): 2.1 min on 16 vCPUs (AMD EPYC).", "Our DFT code, r²SCAN single point, 2 runs (8 atoms): 10 s (60 k-points) and 26 s (200 k-points) on 4 vCPUs (AMD EPYC).", "Our DFT code, r²SCAN single point with band energies (8 atoms, 120 k-points, bands at 172 k-points): 15 s on 16 vCPUs (AMD EPYC).", "Our DFT code, r²SCAN single point with band energies, 2 runs (8 atoms): 17 s (5×5×5 k-mesh, bands at 4 k-points) and 19 s (120 k-points, bands at 5 k-points) on 4 vCPUs (AMD EPYC).", "Our DFT code, HSE06 single point with band energies (8 atoms, 75 k-points, bands at 3 k-points): 1.8 min on 16 vCPUs (AMD EPYC).", "Our DFT code, r²SCAN DFPT Γ-point phonons, permittivity and Born charges with their ground state (8 atoms, 120 k-points, further k-points of its own for the field's response): 1.8 min on 16 vCPUs (AMD EPYC).", "pydefect, finite-size charge corrections, 30 runs: 2 to 3 s each on 4 vCPUs, summing to 72 s.", "Its runs, timed or not, include those on the perfect crystal, and the semilocal search for the defect's structures."]}}